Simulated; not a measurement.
{"formula": "Ta2O5", "space_group": "C2/c", "property": "a dopant's or impurity's charge states, levels and formation energy", "of": {"defect": "Pt on Ta's site"}, "series": ["Guests on Ta's site in Ta2O5 (C2/c)", "Pt on Ta's site in different crystals"], "results": {"r²SCAN": {"method": {"name": "r²SCAN supercell at one k-point, searched from several starting structures in PBEsol, corrected for its size, and set against HSE06's band edges", "program": "VASP 6.6.1 for the supercells and the alignment of the band edges, and our DFT code for the host's permittivities, gap in HSE06 and competing phases, with our own scripts for the search, the relaxations and the size correction", "known_error": "As it's run here, against 33 measured levels of 4d and 5d metals on a site (21 in Si or Ge), this method was 0.18 eV off on average, or 14% of the gap (35% at worst), and mostly too high, where guessing mid-gap is 26% off. Any that it didn't find in the gap (5) count as at its edge. That passed our mark. The tests of the method as it's run here weren't blind: the calculation, and our rules for which values count, were refined after results on those cases had been seen, though nothing was fitted to them. Formation energies were checked only for 8 interstitial 3d metals in Si, and were 0.43 eV (16%) from measured ones on average, and mostly too low.", "formation_energies": "They are VASP's, all lowered by 0.04 eV, which is our DFT code's difference from it on single points at a charge of −1, each with its own elements. That is because VASP's PAW files here are lighter."}, "values": {"host_band_gap_in_HSE06_eV": 4.74, "stable_charges": [3, 2, 1, 0, -1, -2, -3, -5], "further_charges_may_be_stable": true, "transition_levels": [{"charges": "+3/+2", "above_valence_band_eV": 0.52, "below_conduction_band_eV": 4.23}, {"charges": "+2/+1", "above_valence_band_eV": 0.96, "below_conduction_band_eV": 3.78}, {"charges": "+1/0", "above_valence_band_eV": 1.18, "below_conduction_band_eV": 3.57}, {"charges": "0/-1", "above_valence_band_eV": 1.52, "below_conduction_band_eV": 3.22}, {"charges": "-1/-2", "above_valence_band_eV": 3.62, "below_conduction_band_eV": 1.12}, {"charges": "-2/-3", "above_valence_band_eV": 3.84, "below_conduction_band_eV": 0.9}, {"charges": "-3/-5", "above_valence_band_eV": 4.3, "below_conduction_band_eV": 0.44}], "formation_energy_with_fermi_level_at_valence_band_top_eV": {"+3": -0.41, "+2": 0.1, "+1": 1.06, "0": 2.24, "-1": 3.76, "-2": 7.38, "-3": 11.22, "-4": 15.59, "-5": 19.82}, "formation_energy_with_fermi_level_in_mid_gap_eV": 1.39, "growth_for_these_energies": {"favours_the_defect": "most", "chemical_potentials_from_elements_at_0_K_eV": {"Pt": 0.0, "Ta": -8.07}, "in_equilibrium_with": ["O₂ gas at 1000 K and 1 bar", "elemental Pt"]}, "unpaired_electrons": {"+3": 2, "+2": 3, "+1": 2, "0": 1, "-1": 0, "-2": 1, "-3": 0, "-5": 0}}, "bader_charges": {"method": "Bader's partition of r²SCAN's density in our DFT code, on VASP's structures and spins, in units of e. They are usually much smaller than formal charges.", "by_the_cell's_charge": {"+3": {"guest": 2.16, "atom_that_it_replaces": 3.05, "nearest_neighbours": [{"element": "O", "count": 6, "mean_charge": -0.88, "in_the_perfect_crystal": -1.23}]}, "+2": {"guest": 2.13, "atom_that_it_replaces": 3.05, "nearest_neighbours": [{"element": "O", "count": 6, "mean_charge": -0.94, "in_the_perfect_crystal": -1.23}]}, "+1": {"guest": 2.05, "atom_that_it_replaces": 3.05, "nearest_neighbours": [{"element": "O", "count": 6, "mean_charge": -0.99, "in_the_perfect_crystal": -1.23}]}, "0": {"guest": 1.9, "atom_that_it_replaces": 3.05, "nearest_neighbours": [{"element": "O", "count": 6, "mean_charge": -1.04, "in_the_perfect_crystal": -1.23}]}, "−1": {"guest": 1.79, "atom_that_it_replaces": 3.05, "nearest_neighbours": [{"element": "O", "count": 6, "mean_charge": -1.09, "in_the_perfect_crystal": -1.23}]}, "−2": {"guest": 1.5, "atom_that_it_replaces": 3.05, "nearest_neighbours": [{"element": "O", "count": 6, "mean_charge": -1.11, "in_the_perfect_crystal": -1.23}]}, "−3": {"guest": 1.11, "atom_that_it_replaces": 3.05, "nearest_neighbours": [{"element": "O", "count": 4, "mean_charge": -1.12, "in_the_perfect_crystal": -1.23}]}, "−5": {"guest": 0.26, "atom_that_it_replaces": 3.05, "nearest_neighbours": [{"element": "O", "count": 3, "mean_charge": -1.1, "in_the_perfect_crystal": -1.21}]}}}, "second_code": {"method": "Our DFT code repeated the stable states in r²SCAN as single points on VASP's structures and spins, with its own PAW files and its own energies of the elements. It then searched each for a lower electronic state, with the spin free and the atoms held. The structures, the band edges, any change in a larger supercell and any hydrogen-like estimate are taken from the first calculation, so those aren't checked.", "levels_above_valence_band": {"(+3/+2)": {"VASP_eV": 0.52, "dft_eV": 0.54, "difference_as_percent_of_the_gap": 0.5}, "(+2/+1)": {"VASP_eV": 0.96, "dft_eV": 0.98, "difference_as_percent_of_the_gap": 0.5}, "(+1/0)": {"VASP_eV": 1.18, "dft_eV": 1.2, "difference_as_percent_of_the_gap": 0.5}, "(0/−1)": {"VASP_eV": 1.52, "dft_eV": 1.53, "difference_as_percent_of_the_gap": 0.4}, "(−1/−2)": {"VASP_eV": 3.62, "dft_eV": 3.64, "difference_as_percent_of_the_gap": 0.4}, "(−2/−3)": {"VASP_eV": 3.84, "dft_eV": 3.8, "difference_as_percent_of_the_gap": -0.8}, "(−3/−5)": {"VASP_eV": 4.3, "dft_eV": 4.33, "difference_as_percent_of_the_gap": 0.6}}, "formation_energy_from_the_elements_in_mid_gap": {"VASP_eV": 9.49, "dft_eV": 9.45, "difference_as_percent": -0.4}, "search_by_charge": {"+3": "It found no state more than 0.05 eV lower.", "+2": "It found no state more than 0.05 eV lower.", "+1": "It found no state more than 0.05 eV lower.", "0": "It found no state more than 0.05 eV lower.", "−1": "It found no state more than 0.05 eV lower.", "−2": "It found no state more than 0.05 eV lower.", "−3": "It found no state more than 0.05 eV lower.", "−5": "It found no state more than 0.05 eV lower."}}, "g0w0": {"method": "Our DFT code ran G₀W₀ from r²SCAN, without spin–orbit coupling, on the host's own cell, with a k-mesh of 3×3×3, and on the defect's closed shells, with the supercell's 70 sites and one k-point. A closed shell's quasiparticle gives the level with the atoms held, and our own code corrects that for the cell's size, taking its charge as a point. VASP's energy of the relaxation that follows is added where an electron leaves, and subtracted where one arrives. A level that takes several electrons at once is the mean of its steps. These levels weren't converged in the cell's size or checked against measurements, and a d or f level can depend strongly on the functional from which G₀W₀ starts.", "host's_gap_eV": 4.9, "levels": {"(0/−1)": {"r²SCAN's_level_as_percent_of_HSE06's_gap": 32, "G₀W₀'s_level_above_its_valence_band_eV": 1.25, "as_percent_of_its_gap": 25, "steps": [{"from_charge": -1, "to_charge": 0, "G₀W₀'s_level_with_the_atoms_held_eV": 0.61, "r²SCAN's_relaxation_energy_eV": 0.64}]}, "(−1/−2)": {"r²SCAN's_level_as_percent_of_HSE06's_gap": 76, "G₀W₀'s_level_above_its_valence_band_eV": 3.8, "as_percent_of_its_gap": 78, "steps": [{"from_charge": -1, "to_charge": -2, "G₀W₀'s_level_with_the_atoms_held_eV": 4.58, "r²SCAN's_relaxation_energy_eV": 0.78}]}, "(−2/−3)": {"r²SCAN's_level_as_percent_of_HSE06's_gap": 81, "G₀W₀'s_level_above_its_valence_band_eV": 3.85, "as_percent_of_its_gap": 79, "steps": [{"from_charge": -3, "to_charge": -2, "G₀W₀'s_level_with_the_atoms_held_eV": 2.57, "r²SCAN's_relaxation_energy_eV": 1.28}]}, "(−3/−5)": {"r²SCAN's_level_as_percent_of_HSE06's_gap": 91, "G₀W₀'s_level_above_its_valence_band_eV": 4.51, "as_percent_of_its_gap": 92, "steps": [{"from_charge": -3, "to_charge": -4, "G₀W₀'s_level_with_the_atoms_held_eV": 5.19, "r²SCAN's_relaxation_energy_eV": 0.5}, {"from_charge": -5, "to_charge": -4, "G₀W₀'s_level_with_the_atoms_held_eV": 3.06, "r²SCAN's_relaxation_energy_eV": 1.26}]}}}}, "HSE06": {"method": {"name": "HSE06 supercell at one k-point, with the atoms relaxed from where r²SCAN left them after a search in PBEsol, and also from where the other hybrid did, and from its own state with a further hole, and corrected for its size", "program": "Our DFT code, after the semilocal runs in VASP 6.6.1, with our own scripts for the search, the relaxations and the size correction", "known_error": "As it's run here, against 33 measured levels of 4d and 5d metals on a site (21 in Si or Ge), this method was 0.12 eV off on average, or 10% of the gap (32% at worst), and mostly too high, where guessing mid-gap is 26% off. Any that it didn't find in the gap (6) count as at its edge. That passed our mark. The tests of the method as it's run here weren't blind: the calculation, and our rules for which values count, were refined after results on those cases had been seen, though nothing was fitted to them."}, "values": {"host_band_gap_eV": 4.75, "stable_charges": [3, 2, 0, -1, -2, -3, -5], "further_charges_may_be_stable": true, "transition_levels": [{"charges": "+3/+2", "above_valence_band_eV": 0.33, "below_conduction_band_eV": 4.42}, {"charges": "+2/0", "above_valence_band_eV": 0.82, "below_conduction_band_eV": 3.93}, {"charges": "0/-1", "above_valence_band_eV": 1.42, "below_conduction_band_eV": 3.33}, {"charges": "-1/-2", "above_valence_band_eV": 3.63, "below_conduction_band_eV": 1.12}, {"charges": "-2/-3", "above_valence_band_eV": 3.76, "below_conduction_band_eV": 0.99}, {"charges": "-3/-5", "above_valence_band_eV": 4.53, "below_conduction_band_eV": 0.22}], "capture_of_a_carrier": {"charge_before": 0, "captures": "electron", "zero_phonon_line_eV": 3.33, "relaxation_energy_eV": 1.34, "mean_phonon_energy_meV": 57, "huang_rhys_factor": 23.6, "classical_barrier_to_nonradiative_capture_eV": 0.74, "emission_peak_if_radiative_eV": 1.99, "emission_width_at_300_K_eV": 0.73}}}, "DD-RSH-CAM": {"method": {"name": "DD-RSH-CAM supercell at one k-point, with the atoms relaxed from where r²SCAN left them after a search in PBEsol, and also from where the other hybrid did, and corrected for its size", "program": "Our DFT code, after the semilocal runs in VASP 6.6.1, with our own scripts for the search, the relaxations and the size correction", "known_error": "As it's run here, against 31 measured levels of 4d and 5d metals on a site (21 in Si or Ge), this method was 0.17 eV off on average, or 13% of the gap (32% at worst), and mostly too high, where guessing mid-gap is 25% off. Any that it didn't find in the gap (6) count as at its edge. That passed our mark. It gave no value for 2 more. The tests of the method as it's run here weren't blind: the calculation, and our rules for which values count, were refined after results on those cases had been seen, though nothing was fitted to them."}, "values": {"host_band_gap_eV": 5.64, "stable_charges": [3, 2, 1, 0, -1, -2, -3, -4, -5], "further_charges_may_be_stable": true, "transition_levels": [{"charges": "+3/+2", "above_valence_band_eV": 1.24, "below_conduction_band_eV": 4.4}, {"charges": "+2/+1", "above_valence_band_eV": 1.52, "below_conduction_band_eV": 4.12}, {"charges": "+1/0", "above_valence_band_eV": 1.74, "below_conduction_band_eV": 3.91}, {"charges": "0/-1", "above_valence_band_eV": 2.23, "below_conduction_band_eV": 3.42}, {"charges": "-1/-2", "above_valence_band_eV": 4.01, "below_conduction_band_eV": 1.63}, {"charges": "-2/-3", "above_valence_band_eV": 4.31, "below_conduction_band_eV": 1.34}, {"charges": "-3/-4", "above_valence_band_eV": 5.19, "below_conduction_band_eV": 0.45}, {"charges": "-4/-5", "above_valence_band_eV": 5.25, "below_conduction_band_eV": 0.39}], "capture_of_a_carrier": {"charge_before": 0, "captures": "electron", "zero_phonon_line_eV": 3.42, "relaxation_energy_eV": 1.49, "mean_phonon_energy_meV": 49, "huang_rhys_factor": 30.7, "classical_barrier_to_nonradiative_capture_eV": 0.62, "emission_peak_if_radiative_eV": 1.93, "emission_width_at_300_K_eV": 0.74}}}}, "formation_energy_from_the_elements_in_mid_gap": {"about": "The guest comes from its element at 0 K, and any atom that it replaces returns to its own, so no compound limits their chemical potentials. The Fermi level is in the middle of HSE06's gap, and each method has its own lowest charge there. The elements have r²SCAN's structures and magnetic orders in each method, but for weak moments and moves worth under 0.05 eV, and any change that r²SCAN found in a larger supercell is added in each, unless the notes on HSE06 say otherwise. Unless it's noted otherwise, the r²SCAN and rev-vdW-DF2 values are VASP's, shifted by our DFT code's difference from it on single points in r²SCAN. The HSE06 value comes from the same code and supercells as its levels, with no dispersion forces. The rev-vdW-DF2 value comes from single points in VASP on r²SCAN's structures and spins, at each charge within 0.5 eV of the lowest in r²SCAN. HSE06's and rev-vdW-DF2's formation energies haven't been checked against measurements. HSE06's value rests on elemental Pt and Ta, and a hybrid is poorly suited to a metal with partly filled d bands.", "r²SCAN": {"program": "VASP, shifted towards our DFT code", "charge": -1, "energy_eV": 9.45}, "HSE06": {"program": "our DFT code", "charge": -1, "energy_eV": 9.36, "by_charge_with_fermi_level_at_valence_band_top_eV": {"+3": 8.34, "+2": 8.67, "0": 10.31, "−1": 11.73, "−2": 15.36, "−3": 19.12, "−5": 28.17}}, "rev-vdW-DF2": {"program": "VASP, shifted towards our DFT code", "charge": -1, "energy_eV": 9.02}, "agreement": {"on_the_sign": "they agree", "spread_eV": 0.43, "spread_as_percent_of_the_mean_size": 5}}, "explaining_quantities": {"about": "These are for the first supercell, and the charges that came out stable, except those whose energy is only an estimate. Each functional relaxes from the last one's structure, and stops once it's predicted to gain under 8 meV more (16 in r²SCAN, after its first step), so distances may be a few hundredths of an Å off its own minimum, or still the last one's. One k-point can split bonds that should be equal, by as much as 6% for a soft centre in a narrow gap, and so a splitting of that size doesn't show a real distortion. A guest's move off its site may be false too. Orbitals are Kohn–Sham ones at the supercell's one k-point, which misses the band edges, and count from that functional's own valence-band top with no correction for the cell's charge, so they aren't transition levels. The nearest atoms needn't all be bonded.", "host_band_edges_on_r²SCAN's_structure_with_the_mean_potentials_aligned": {"r²SCAN": {"valence_band_top_eV": 0.0, "conduction_band_bottom_eV": 3.63}, "HSE06": {"valence_band_top_eV": -0.72, "conduction_band_bottom_eV": 4.02}}, "host_static_permittivity_in_r²SCAN_principal_values": [20.1, 29.1, 47.3], "r²SCAN": {"moments_and_shares": "within VASP's atomic spheres", "nearest_atoms_of_the_replaced_atom_Å": {"O": [1.84, 1.91, 1.99, 1.99, 2.13, 2.16]}, "by_charge": {"+3": {"nearest_atoms_Å": {"O": [1.87, 1.9, 1.92, 1.96, 1.97, 1.97]}, "guest_off_its_site_Å": 0.18, "largest_move_of_a_host_atom_Å": 0.1, "the_cell's_moment_μB": 2, "moment_on_the_guest_μB": 0.48, "highest_filled_orbital": {"eV": -0.09, "percent_on_the_guest": 1}, "lowest_empty_orbital": {"eV": 0.16, "percent_on_the_guest": 23}}, "+2": {"nearest_atoms_Å": {"O": [1.86, 1.92, 1.93, 1.96, 1.98, 1.99]}, "guest_off_its_site_Å": 0.16, "largest_move_of_a_host_atom_Å": 0.1, "the_cell's_moment_μB": 3, "moment_on_the_guest_μB": 0.71, "highest_filled_orbital": {"eV": -0.08, "percent_on_the_guest": 1}, "lowest_empty_orbital": {"eV": 0.43, "percent_on_the_guest": 30}}, "+1": {"nearest_atoms_Å": {"O": [1.85, 1.94, 1.96, 1.99, 2.0, 2.02]}, "guest_off_its_site_Å": 0.15, "largest_move_of_a_host_atom_Å": 0.09, "the_cell's_moment_μB": 2, "moment_on_the_guest_μB": 0.56, "highest_filled_orbital": {"eV": 0.28, "percent_on_the_guest": 28}, "lowest_empty_orbital": {"eV": 0.59, "percent_on_the_guest": 34}}, "0": {"nearest_atoms_Å": {"O": [1.9, 1.94, 2.0, 2.02, 2.02, 2.04]}, "guest_off_its_site_Å": 0.17, "largest_move_of_a_host_atom_Å": 0.11, "the_cell's_moment_μB": 1, "moment_on_the_guest_μB": 0.27, "highest_filled_orbital": {"eV": 0.4, "percent_on_the_guest": 33}, "lowest_empty_orbital": {"eV": 1.06, "percent_on_the_guest": 33}}, "-1": {"nearest_atoms_Å": {"O": [1.96, 1.96, 1.99, 2.02, 2.05, 2.05]}, "guest_off_its_site_Å": 0.18, "largest_move_of_a_host_atom_Å": 0.14, "the_cell's_moment_μB": 0, "highest_filled_orbital": {"eV": 0.6, "percent_on_the_guest": 40}, "lowest_empty_orbital": {"eV": 3.19, "percent_on_the_guest": 39}}, "-2": {"nearest_atoms_Å": {"O": [1.97, 1.99, 2.06, 2.07, 2.17, 2.24]}, "guest_off_its_site_Å": 0.16, "largest_move_of_a_host_atom_Å": 0.23, "the_cell's_moment_μB": 1, "moment_on_the_guest_μB": 0.6, "highest_filled_orbital": {"eV": 2.25, "percent_on_the_guest": 53}, "lowest_empty_orbital": {"eV": 3.36, "percent_on_the_guest": 38}}, "-3": {"nearest_atoms_Å": {"O": [1.98, 1.99, 2.04, 2.05, 2.47, 2.58]}, "guest_off_its_site_Å": 0.26, "largest_move_of_a_host_atom_Å": 0.61, "the_cell's_moment_μB": 0, "highest_filled_orbital": {"eV": 2.2, "percent_on_the_guest": 66}, "lowest_empty_orbital": {"eV": 3.62, "percent_on_the_guest": 14}}, "-5": {"nearest_atoms_Å": {"O": [1.96, 1.97, 2.33, 2.76, 2.84], "Ta": [2.57]}, "guest_off_its_site_Å": 1.18, "largest_move_of_a_host_atom_Å": 0.96, "the_cell's_moment_μB": 0, "highest_filled_orbital": {"eV": 2.33, "percent_on_the_guest": 70}, "lowest_empty_orbital": {"eV": 3.68, "percent_on_the_guest": 1}}}}, "HSE06": {"moments_and_shares": "Hirshfeld's and Voronoi's, in our DFT code", "nearest_atoms_of_the_replaced_atom_Å": {"O": [1.83, 1.91, 1.98, 1.99, 2.12, 2.15]}, "by_charge": {"+3": {"nearest_atoms_Å": {"O": [1.83, 1.89, 1.93, 1.95, 1.98, 1.99]}, "guest_off_its_site_Å": 0.23, "largest_move_of_a_host_atom_Å": 0.21, "the_cell's_moment_μB": 2, "moment_on_the_guest_μB": 0.52, "highest_filled_orbital": {"eV": -0.09, "percent_on_the_guest": 0}, "lowest_empty_orbital": {"eV": 1.42, "percent_on_the_guest": 28}}, "+2": {"nearest_atoms_Å": {"O": [1.91, 1.91, 1.93, 1.95, 1.99, 2.0]}, "guest_off_its_site_Å": 0.17, "largest_move_of_a_host_atom_Å": 0.15, "the_cell's_moment_μB": 3, "moment_on_the_guest_μB": 0.43, "highest_filled_orbital": {"eV": -0.03, "percent_on_the_guest": 15}, "lowest_empty_orbital": {"eV": 1.89, "percent_on_the_guest": 14}}, "0": {"nearest_atoms_Å": {"O": [1.89, 1.93, 1.98, 2.0, 2.01, 2.04]}, "guest_off_its_site_Å": 0.17, "largest_move_of_a_host_atom_Å": 0.12, "the_cell's_moment_μB": 1, "moment_on_the_guest_μB": 0.19, "highest_filled_orbital": {"eV": 0.34, "percent_on_the_guest": 26}, "lowest_empty_orbital": {"eV": 2.63, "percent_on_the_guest": 17}}, "-1": {"nearest_atoms_Å": {"O": [1.94, 1.94, 1.98, 2.01, 2.04, 2.04]}, "guest_off_its_site_Å": 0.18, "largest_move_of_a_host_atom_Å": 0.15, "the_cell's_moment_μB": 0, "highest_filled_orbital": {"eV": 0.53, "percent_on_the_guest": 31}, "lowest_empty_orbital": {"eV": 4.47, "percent_on_the_guest": 26}}, "-2": {"nearest_atoms_Å": {"O": [1.96, 1.97, 2.05, 2.05, 2.19, 2.27]}, "guest_off_its_site_Å": 0.17, "largest_move_of_a_host_atom_Å": 0.26, "the_cell's_moment_μB": 1, "moment_on_the_guest_μB": 0.63, "highest_filled_orbital": {"eV": 2.17, "percent_on_the_guest": 46}, "lowest_empty_orbital": {"eV": 4.58, "percent_on_the_guest": 37}}, "-3": {"nearest_atoms_Å": {"O": [1.97, 1.98, 2.04, 2.05, 2.49, 2.59]}, "guest_off_its_site_Å": 0.26, "largest_move_of_a_host_atom_Å": 0.63, "the_cell's_moment_μB": 0, "highest_filled_orbital": {"eV": 2.25, "percent_on_the_guest": 58}, "lowest_empty_orbital": {"eV": 4.78, "percent_on_the_guest": 5}}, "-5": {"nearest_atoms_Å": {"O": [1.95, 1.97, 2.38, 2.77, 2.83], "Ta": [2.55]}, "guest_off_its_site_Å": 1.19, "largest_move_of_a_host_atom_Å": 0.97, "the_cell's_moment_μB": 0, "highest_filled_orbital": {"eV": 2.77, "percent_on_the_guest": 62}, "lowest_empty_orbital": {"eV": 4.81, "percent_on_the_guest": 0}}}}, "DD-RSH-CAM": {"moments_and_shares": "Hirshfeld's and Voronoi's, in our DFT code", "nearest_atoms_of_the_replaced_atom_Å": {"O": [1.82, 1.9, 1.98, 1.99, 2.12, 2.14]}, "by_charge": {"+3": {"nearest_atoms_Å": {"O": [1.9, 1.91, 1.95, 1.96, 1.98, 1.98]}, "guest_off_its_site_Å": 0.21, "largest_move_of_a_host_atom_Å": 0.32, "the_cell's_moment_μB": 2, "moment_on_the_guest_μB": 0.12, "highest_filled_orbital": {"eV": -0.09, "percent_on_the_guest": 6}, "lowest_empty_orbital": {"eV": 3.48, "percent_on_the_guest": 7}}, "+2": {"nearest_atoms_Å": {"O": [1.9, 1.92, 1.97, 1.97, 1.98, 1.99]}, "guest_off_its_site_Å": 0.21, "largest_move_of_a_host_atom_Å": 0.18, "the_cell's_moment_μB": 3, "moment_on_the_guest_μB": 0.22, "highest_filled_orbital": {"eV": -0.04, "percent_on_the_guest": 17}, "lowest_empty_orbital": {"eV": 3.61, "percent_on_the_guest": 6}}, "+1": {"nearest_atoms_Å": {"O": [1.91, 1.92, 1.97, 1.97, 2.0, 2.0]}, "guest_off_its_site_Å": 0.2, "largest_move_of_a_host_atom_Å": 0.14, "the_cell's_moment_μB": 2, "moment_on_the_guest_μB": 0.17, "highest_filled_orbital": {"eV": 0.09, "percent_on_the_guest": 23}, "lowest_empty_orbital": {"eV": 3.65, "percent_on_the_guest": 9}}, "0": {"nearest_atoms_Å": {"O": [1.91, 1.93, 1.98, 2.0, 2.01, 2.05]}, "guest_off_its_site_Å": 0.18, "largest_move_of_a_host_atom_Å": 0.15, "the_cell's_moment_μB": 1, "moment_on_the_guest_μB": 0.09, "highest_filled_orbital": {"eV": 0.26, "percent_on_the_guest": 24}, "lowest_empty_orbital": {"eV": 4.32, "percent_on_the_guest": 8}}, "-1": {"nearest_atoms_Å": {"O": [1.93, 1.94, 1.97, 2.0, 2.02, 2.04]}, "guest_off_its_site_Å": 0.18, "largest_move_of_a_host_atom_Å": 0.15, "the_cell's_moment_μB": 0, "highest_filled_orbital": {"eV": 0.42, "percent_on_the_guest": 28}, "lowest_empty_orbital": {"eV": 5.43, "percent_on_the_guest": 22}}, "-2": {"nearest_atoms_Å": {"O": [1.96, 1.97, 2.04, 2.05, 2.2, 2.28]}, "guest_off_its_site_Å": 0.17, "largest_move_of_a_host_atom_Å": 0.27, "the_cell's_moment_μB": 1, "moment_on_the_guest_μB": 0.67, "highest_filled_orbital": {"eV": 1.91, "percent_on_the_guest": 44}, "lowest_empty_orbital": {"eV": 5.58, "percent_on_the_guest": 19}}, "-3": {"nearest_atoms_Å": {"O": [1.97, 1.98, 2.04, 2.05, 2.51, 2.61]}, "guest_off_its_site_Å": 0.25, "largest_move_of_a_host_atom_Å": 0.63, "the_cell's_moment_μB": 0, "highest_filled_orbital": {"eV": 2.24, "percent_on_the_guest": 59}, "lowest_empty_orbital": {"eV": 5.7, "percent_on_the_guest": 3}}, "-4": {"nearest_atoms_Å": {"O": [1.95, 1.97, 2.24, 2.67, 2.77], "Ta": [2.59]}, "guest_off_its_site_Å": 1.01, "largest_move_of_a_host_atom_Å": 0.9, "the_cell's_moment_μB": 1, "moment_on_the_guest_μB": 0.76, "highest_filled_orbital": {"eV": 2.47, "percent_on_the_guest": 56}, "lowest_empty_orbital": {"eV": 5.74, "percent_on_the_guest": 1}}, "-5": {"nearest_atoms_Å": {"O": [1.94, 1.97, 2.52, 2.73, 2.84], "Ta": [2.5]}, "guest_off_its_site_Å": 1.2, "largest_move_of_a_host_atom_Å": 1.01, "the_cell's_moment_μB": 0, "highest_filled_orbital": {"eV": 3.24, "percent_on_the_guest": 64}, "lowest_empty_orbital": {"eV": 5.72, "percent_on_the_guest": 0}}}}}, "structure": {"host": {"relaxed_in": "r²SCAN", "relaxed_by": "our DFT code", "cell": {"a": 12.823, "b": 4.867, "c": 5.535, "beta": 103.8}, "sites": [["Ta", "8f", 0.1403, 0.2463, 0.2657], ["O", "4e", 0, 0.1033, 0.25], ["O", "8f", 0.1103, 0.4453, 0.9752], ["O", "8f", 0.2049, 0.0705, 0.6276]], "starting_structure": "a calculated one from the Open Quantum Materials Database"}, "defect_in_r²SCAN": {"supercell_vectors_Å": [[6.411, -7.301, 0.028], [-7.755, -2.434, 5.341], [-5.068, -7.301, -5.397]], "the_16_nearest_atoms_from_the_guest_by_charge_Å": {"+3": [["O", -0.1, 0.89, -1.64], ["O", -0.77, 1.47, 0.93], ["O", -1.77, -0.72, -0.19], ["O", 0.89, -1.51, -0.88], ["O", 0.26, -0.86, 1.75], ["O", 1.75, 0.82, 0.41], ["Ta", 2.18, -0.01, 2.42], ["O", 2.74, -1.5, 1.25], ["O", 0.91, 3.22, -0.89], ["O", -2.9, 1.43, -1.47], ["O", 2.37, 1.51, -2.24], ["O", -1.18, -1.71, -2.94], ["O", -0.73, -3.41, 0.96], ["Ta", -3.61, -0.04, -0.36], ["Ta", -0.73, 2.44, 2.59], ["O", 1.11, 1.53, 3.1]], "+2": [["O", -0.11, 0.88, -1.64], ["O", -0.76, 1.48, 0.96], ["O", -1.78, -0.73, -0.19], ["O", 0.9, -1.52, -0.85], ["O", 0.26, -0.85, 1.77], ["O", 1.75, 0.84, 0.44], ["Ta", 2.17, 0.01, 2.43], ["O", 2.76, -1.49, 1.28], ["O", 0.91, 3.25, -0.87], ["O", -2.9, 1.45, -1.44], ["O", -1.18, -1.7, -2.92], ["O", 2.37, 1.52, -2.22], ["Ta", -3.59, -0.04, -0.32], ["O", -0.74, -3.4, 0.98], ["Ta", -0.73, 2.44, 2.59], ["Ta", -0.77, -2.48, 2.57]], "+1": [["O", -0.07, 0.89, -1.62], ["O", -0.77, 1.49, 0.97], ["O", -1.8, -0.74, -0.2], ["O", 0.24, -0.84, 1.79], ["O", 0.9, -1.57, -0.86], ["O", 1.77, 0.86, 0.45], ["Ta", 2.15, 0.03, 2.43], ["O", 2.75, -1.48, 1.29], ["O", 0.9, 3.27, -0.85], ["O", -2.92, 1.45, -1.42], ["Ta", -3.56, -0.05, -0.3], ["O", 2.37, 1.54, -2.21], ["O", -1.2, -1.69, -2.93], ["O", -0.76, -3.4, 0.99], ["Ta", -0.75, 2.45, 2.57], ["Ta", -0.77, -2.45, 2.56]], "0": [["O", -0.14, 0.87, -1.69], ["O", -0.79, 1.48, 0.98], ["O", -1.84, -0.75, -0.23], ["O", 0.23, -0.86, 1.81], ["O", 1.77, 0.86, 0.46], ["O", 0.91, -1.6, -0.87], ["Ta", 2.11, 0.01, 2.43], ["O", 2.73, -1.49, 1.29], ["O", 0.89, 3.27, -0.85], ["Ta", -3.56, -0.08, -0.31], ["O", 2.38, 1.53, -2.21], ["O", -1.23, -1.72, -2.93], ["O", -2.99, 1.47, -1.42], ["Ta", -0.78, 2.44, 2.57], ["Ta", -0.79, -2.45, 2.56], ["O", -0.78, -3.42, 1.0]], "-1": [["O", -0.79, 1.5, 0.97], ["O", -0.12, 0.93, -1.73], ["O", -1.84, -0.73, -0.25], ["O", 1.77, 0.87, 0.44], ["O", 0.23, -0.86, 1.84], ["O", 0.93, -1.58, -0.91], ["Ta", 2.09, 0.02, 2.41], ["O", 2.73, -1.48, 1.27], ["O", 0.9, 3.3, -0.87], ["Ta", -3.55, -0.07, -0.34], ["Ta", -0.79, -2.43, 2.54], ["Ta", -0.81, 2.45, 2.54], ["O", -1.23, -1.71, -2.94], ["O", -0.79, -3.4, 0.98], ["O", -2.99, 1.49, -1.44], ["O", 1.06, 1.56, 3.12]], "-2": [["O", -0.11, 0.96, -1.72], ["O", -0.77, 1.54, 0.99], ["O", 0.97, -1.58, -0.9], ["O", 0.25, -0.83, 1.88], ["O", -1.99, -0.84, -0.23], ["O", 1.93, 0.98, 0.56], ["Ta", 2.1, 0.08, 2.41], ["O", 2.75, -1.44, 1.3], ["O", -1.21, -1.65, -2.91], ["O", 0.93, 3.35, -0.84], ["Ta", -0.77, -2.38, 2.56], ["Ta", -3.58, -0.03, -0.31], ["O", -0.78, -3.36, 1.01], ["O", -2.98, 1.52, -1.42], ["Ta", 2.72, -2.4, -0.28], ["Ta", -0.79, 2.49, 2.54]], "-3": [["O", -0.77, 1.55, 0.96], ["O", -0.09, 1.01, -1.71], ["O", 0.16, -0.84, 1.86], ["O", 0.93, -1.55, -0.95], ["O", -2.23, -0.99, -0.38], ["O", 2.2, 1.2, 0.6], ["Ta", 1.92, 0.12, 2.2], ["O", 2.68, -1.43, 1.21], ["O", -1.24, -1.53, -2.95], ["O", -0.86, -3.33, 0.93], ["Ta", -0.87, -2.39, 2.5], ["Ta", 2.7, -2.37, -0.38], ["O", 1.0, 1.65, 3.08], ["Ta", -0.84, 2.55, 2.46], ["Ta", 0.49, -2.31, -2.8], ["O", 0.91, 3.43, -0.91]], "-5": [["O", -1.32, -0.94, 1.09], ["O", 0.85, 1.38, -1.12], ["O", 2.01, -1.18, -0.11], ["Ta", -2.5, 0.37, 0.47], ["O", 0.15, 2.12, 1.76], ["O", -0.28, -1.3, -2.5], ["O", -2.04, 2.02, -0.63], ["Ta", 1.45, -1.84, -1.87], ["O", 1.21, -0.4, 2.83], ["O", -3.04, -0.38, -1.44], ["O", 2.88, 1.38, 1.33], ["O", 0.23, -2.95, 1.83], ["Ta", -2.05, -1.91, -2.26], ["O", -2.01, -2.91, -0.7], ["O", 0.82, -3.42, -0.86], ["O", -2.65, 1.42, 2.04]]}}}, "notes": {"on all the methods": ["Charges from +3 to −5 were calculated, in a supercell of 70 atoms whose images lie 9.7 Å apart. There, at one mean-value k-point, away from Γ, VASP relaxed 167 defect structures with PBEsol, and then, with r²SCAN, the best at each charge that the defect held. A relaxation stops, often at its first step in the second functional, once it is predicted to gain under 4 meV more in the first or 8 meV in the second (16 after its first step), and that gain is counted. One that runs out of steps may have up to 50 meV left. The size correction (after Kumagai and Oba) uses a static permittivity of 20 to 47 by axis. Of the structures in PBEsol, 68 began from random distortions, at charges of +3, +2, +1, 0, −1, −2, −3, −4 and −5. Where PBEsol left other forms near the best there, the lowest few were relaxed in r²SCAN too. Last, eight in PBEsol began from the best structure of a nearby charge. That stage found no clearly lower state that is counted.", "With r²SCAN, VASP also ran the states that are stable or nearly so in a larger supercell, of 168 atoms whose images lie 12.8 Å apart, but at a charge of +3, a carrier that was held in the first cell didn't stay localised there by our test, which can be too strict. So they all keep the first cell's energies, of which that state's is less sure than usual.", "Only the nearest neighbours are listed, so longer bonds may be left out.", "Every value leaves out spin–orbit coupling, which in r²SCAN narrows the host's gap by 0.03 eV (1%). It is strong in the 5d shell of Pt, so any level or spin that involves that shell is less sure.", "The host was relaxed with its symmetry kept. On a coarser k-mesh that both codes took, VASP's gap with the supercell's PAW files differs from our DFT code's in HSE06 by −0.093 eV (−2.0%), and in DD-RSH-CAM by −0.162 eV (−2.9%). The conduction-band bottom is set by our DFT code's gap, so depths below it from VASP's cells would change by as much against VASP's own.", "DD-RSH-CAM's share of exact exchange comes from the electronic permittivity in r²SCAN, and wasn't made self-consistent. Fitted to the screening in the random-phase approximation on r²SCAN's bands, its inverse range is 1.43 Å⁻¹.", "The search can still miss a lower structure. In 91 settled defects of a random sample, twelve further random starting structures at each charge that they held lowered the least energy at some Fermi level by over 0.1 eV in 11, in r²SCAN's first supercell. The median of those falls was 0.4 eV (17% of the gap), and the largest 1.9 eV. Counting unstable charges too, 27 of 424 states fell by over 0.1 eV. This record's values include no such further random structures.", "To scale any error here, 0.1 eV is 2.1% of this crystal's gap in HSE06. The tests and other runs of ours that the methods' notes cite mostly used earlier builds of the programs."], "on r²SCAN": ["Aligned by the mean electrostatic potential, HSE06's valence-band top lies 0.72 eV below r²SCAN's, and its conduction-band bottom 0.39 eV above r²SCAN's, whose gap is 3.63 eV with the supercell's settings. Unless it is said below, a deep level stays put while those edges move, so its depth changes by that edge's shift.", "The level (−3/−5) takes more than one electron at once, but there the charge −4 lies 0.07 eV higher, so near that a negative U isn't shown.", "At a charge of −1, it has 6 O at 1.96 to 2.05 Å, where Ta had 6 O at 1.84 to 2.15 Å. At a charge of −2, with one unpaired electron and 63% of the atoms' spin on one Pt, it has 6 O at 1.97 to 2.24 Å, where Ta had 6 O at 1.84 to 2.15 Å. At a charge of 0, with one unpaired electron and 76% of the atoms' spin on one O and one Pt, it has 6 O at 1.90 to 2.04 Å, where Ta had 6 O at 1.84 to 2.15 Å. At a charge of +1, with two unpaired electrons and 64% of the atoms' spin on one O and one Pt, it has 6 O at 1.85 to 2.02 Å, where Ta had 6 O at 1.84 to 2.15 Å. At a charge of −3, it has 4 O at 1.98 to 2.05 Å, where Ta had 6 O at 1.84 to 2.15 Å (of which 2 O are now 2.47 to 2.58 Å away), and lies 0.3 Å off the site.", "Of that relaxation, 0.33 eV is the correction for the cell's size, mostly for the ions' polarisation beyond it. The motion and its forces are only those within the cell. By the forces that set off that motion, the phonons' mean energy is 68 meV, and so the Huang–Rhys factor is 13. That makes the band 0.58 eV wide at half its height in the cold, and 0.63 eV at 300 K. The two states' parabolas cross 1.5 eV up, which is the classical barrier to capture without light. Any error in HSE06's gap passes into these energies. Stiff modes rule the phonons' mean energy, so the Huang–Rhys factor is a lower bound. This isn't the light of a transition within Pt's own d or f shells, which wasn't calculated. In our tests of an earlier version of this method in GaN, emission peaks were 0.15 to 0.9 eV too low, or 4 to 26% of its gap.", "Where Pt has a partly filled d or f shell, its levels are less sure, since r²SCAN misplaces such a shell. At a charge of −5 the correction for the cell's size is 0.7 eV. It takes the charge as a point, and hasn't been tested here at so high a charge, so what rests on that state is less sure than usual.", "O₂ is taken as no richer than at 1000 K and 1 bar, and all else is at 0 K. With the Fermi level less than 0.14 eV above the valence-band top, or less than 1.05 eV below the conduction-band bottom, its energy is below zero, so it would form until it had pushed the Fermi level back.", "The level (+3/+2) lies inside r²SCAN's own valence band, and would leave the gap if it moved with that edge to HSE06's. By this method, the last hole at a charge of +3 is bound hardly more deeply, if at all, than one that traps itself in the perfect crystal, which gains 0.50 eV with its self-interaction avoided. So it may belong or pass to the host, and that charge may not be stable. The charges +1 and −2 are stable by 0.11 eV at most, which is within this method's error, so they may not all be stable. Its structure at a charge of +3, +2 and −5 isn't described here, and may differ by bonds that are broken or made. In such a compound of Ta, HSE06's gap may be too wide as well as too narrow, and the levels' depths err with it. The edges' error also passes into the formation energies of charged states, and of those with a shallow or localised carrier.", "The chemical potentials rest on energies at 0 K in r²SCAN, by our DFT code, of the elements, the host and any competing phases, each relaxed within its symmetry and searched for lower magnetic states in small cells. Those phases were picked from lists of known and predicted crystals by earlier calculations and learned potentials' estimates, so one may have been missed. Unmeasured cells that seem to be only the host with a little of the guest weren't counted.", "No charge more positive than +3 was calculated, though it may reach one, so a level may be missing, and the formation energy too high."], "on HSE06": ["Our DFT code then relaxed the perfect cell and 14 of the defect's structures in HSE06, on the same lattice. The perfect cell's atoms moved by up to 0.04 Å, which gained 0.10 eV, and the defect's structures were given the same moves beforehand. The valence-band top and the gap of 4.75 eV are HSE06's by our DFT code for the crystal's own cell, whose atoms were relaxed likewise, but on a k-mesh and with its symmetry kept. That widened the gap by 0.01 eV.", "At each structure's end our DFT code searched for a lower electronic state, with the net spin free. The atoms were held in that search, so it can miss a state that is lower only once they have moved. For the states that count it found none more than 0.03 eV lower.", "At a charge of +3 the defect was also relaxed from the structure and spin that it first had in DD-RSH-CAM, which gave no clearly lower state that it holds tightly. At a charge of +2 the defect was also relaxed from the structure and spin that it first had in DD-RSH-CAM, which gave the state that counts, whose gain on relaxing is from there. At a charge of +1 the defect was also relaxed from this hybrid's state at a charge of 0, with a further hole put on another O nearby, which gave no clearly lower state with that hole trapped.", "As the Fermi level rises through the gap, the defect's charge goes from +3 to +2, then 0, then −1, then −2, then −3, then −5. (+3/+2) lies 0.33 eV above the valence-band top and 4.42 eV below the conduction-band bottom. (+2/0) lies 0.82 eV above the valence-band top and 3.93 eV below the conduction-band bottom. It takes more than one electron at once, but there the charge +1 lies 0.01 eV higher, so near that a negative U isn't shown. (0/−1) lies 1.42 eV above the valence-band top and 3.33 eV below the conduction-band bottom. (−1/−2) lies 3.63 eV above the valence-band top and 1.12 eV below the conduction-band bottom. (−2/−3) lies 3.76 eV above the valence-band top and 0.99 eV below the conduction-band bottom. (−3/−5) lies 4.53 eV above the valence-band top and 0.22 eV below the conduction-band bottom. It takes more than one electron at once, but there the charge −4 lies 0.07 eV higher, so near that a negative U isn't shown.", "Counting from the valence-band top, the study from r²SCAN's energies, in HSE06's gap of 4.74 eV on r²SCAN's structure, has (+3/+2) at 0.52 eV; (+2/+1) at 0.96 eV; (+1/0) at 1.18 eV; (0/−1) at 1.52 eV; (−1/−2) at 3.62 eV; (−2/−3) at 3.84 eV; (−3/−5) at 4.30 eV.", "At a charge of −1, it has 6 O at 1.94 to 2.04 Å, where Ta had 6 O at 1.83 to 2.15 Å. At a charge of 0, with one unpaired electron and 70% of the atoms' spin on one O, it has 6 O at 1.89 to 2.04 Å, where Ta had 6 O at 1.83 to 2.15 Å. At a charge of −2, with one unpaired electron and 63% of the atoms' spin on one Pt, it has 6 O at 1.96 to 2.27 Å, where Ta had 6 O at 1.83 to 2.15 Å. At a charge of −3, it has 4 O at 1.97 to 2.05 Å, where Ta had 6 O at 1.83 to 2.15 Å (of which 2 O are now 2.49 to 2.59 Å away), and lies 0.3 Å off the site. At a charge of +2, with three unpaired electrons and 88% of the atoms' spin on three O and one Pt, it has 6 O at 1.91 to 2.00 Å, where Ta had 6 O at 1.83 to 2.15 Å.", "The defect's own relaxation in HSE06 gained 0.38 eV at +3, 0.05 eV at +2, 0.07 eV at +1, 0.08 eV at 0, 0.01 eV at −1, 0.05 eV at −2, 0.03 eV at −3, 0.04 eV at −4 and 0.05 eV at −5.", "At a charge of 0 the defect can capture an electron from the conduction-band bottom, which frees 3.33 eV. The atoms then move, by 3.2 amu^½ Å in mass-weighted distance, and give 1.34 eV to phonons, so the emission peaks at 1.99 eV. Of that relaxation, 0.36 eV is the correction for the cell's size, mostly for the ions' polarisation beyond it. The motion and its forces are only those within the cell. By the forces that set off that motion, the phonons' mean energy is 57 meV, and so the Huang–Rhys factor is 24. That makes the band 0.65 eV wide at half its height in the cold, and 0.73 eV at 300 K. The two states' parabolas cross 0.74 eV up, which is the classical barrier to capture without light. Any error in HSE06's gap passes into these energies. Stiff modes rule the phonons' mean energy, so the Huang–Rhys factor is a lower bound. This isn't the light of a transition within Pt's own d or f shells, which wasn't calculated. This hybrid's light, as it's calculated here, wasn't checked against measurement.", "Where Pt has a partly filled d or f shell, its levels are less sure, since its starting structures and spins come from semilocal functionals, and a hybrid too can misplace such a shell. That near the conduction-band bottom, and at so high a charge, (−3/−5) may not lie in the gap at all, given the error of the correction for the cell's size. At a charge of −5 the correction for the cell's size is 1.7 eV. It takes the charge as a point, and hasn't been tested here at so high a charge, so what rests on that state is less sure than usual.", "The charge −2 is stable by only 0.06 eV, which is within this method's error, so it may not be stable at all. In the study in r²SCAN, the last hole at a charge of +3 is bound hardly more deeply, if at all, than one that traps itself in the perfect crystal, which gains 0.50 eV with its self-interaction avoided. So it may belong or pass to the host, and that charge may not be stable. In such a compound of Ta, HSE06's gap may be too wide as well as too narrow, and the levels' depths err with it.", "The search can miss holes that are trapped on separate anions, and the hybrid was given a further start for them only where its notes say so, on one choice of atoms. So a state with several holes may lie lower than any here, by some tenths of an eV or more, which would move or add levels on the valence band's side.", "A further hole began with its spin parallel to the others. "], "on DD-RSH-CAM": ["Our DFT code then relaxed the perfect cell and 13 of the defect's structures in DD-RSH-CAM, on the same lattice. The perfect cell's atoms moved by up to 0.07 Å, which gained 0.39 eV, and the defect's structures were given the same moves beforehand. The valence-band top and the gap of 5.64 eV are DD-RSH-CAM's by our DFT code for the crystal's own cell, whose atoms were relaxed likewise, but on a k-mesh and with its symmetry kept. That widened the gap by 0.02 eV. DD-RSH-CAM's share of exact exchange falls from 100% at short range to 19% at long range, which is the inverse of the crystal's electronic permittivity, and is half way between at 0.3 Å. Where a band edge is made of d levels whose shell isn't full, DD-RSH-CAM's gap can be far too wide: by 1 to 3 eV in the monoxides from MnO to NiO (Liu et al., 2020, J. Phys.: Condens. Matter 32, 015502). In our tests it is 0.7 eV too wide in TiO₂, whose shell is empty, and in LiCoO₂, whose cobalt has no moment, it is 6.5 eV where HSE06 gives 4.2.", "At each structure's end our DFT code searched for a lower electronic state, with the net spin free. The atoms were held in that search, so it can miss a state that is lower only once they have moved. At a charge of +3 the state that counts is that search's, with two unpaired electrons, and lies 0.06 eV below the state with two unpaired electrons from which the search began, which is part of its gain on relaxing.", "At a charge of +3 the defect was also relaxed from the structure and spin that it first had in HSE06, which gave the state that counts, whose gain on relaxing is from there. At a charge of +2 the defect was also relaxed from the structure and spin that it first had in HSE06, which gave no clearly lower state that it holds tightly.", "As the Fermi level rises through the gap, the defect's charge goes from +3 to +2, then +1, then 0, then −1, then −2, then −3, then −4, then −5. (+3/+2) lies 1.24 eV above the valence-band top and 4.40 eV below the conduction-band bottom. (+2/+1) lies 1.52 eV above the valence-band top and 4.12 eV below the conduction-band bottom. (+1/0) lies 1.74 eV above the valence-band top and 3.91 eV below the conduction-band bottom. (0/−1) lies 2.23 eV above the valence-band top and 3.42 eV below the conduction-band bottom. (−1/−2) lies 4.01 eV above the valence-band top and 1.63 eV below the conduction-band bottom. (−2/−3) lies 4.31 eV above the valence-band top and 1.34 eV below the conduction-band bottom. (−3/−4) lies 5.19 eV above the valence-band top and 0.45 eV below the conduction-band bottom. (−4/−5) lies 5.25 eV above the valence-band top and 0.39 eV below the conduction-band bottom.", "Counting from the valence-band top, the study from r²SCAN's energies, in HSE06's gap of 4.7 eV, has (+3/+2) at 0.52 eV; (+2/+1) at 0.96 eV; (+1/0) at 1.18 eV; (0/−1) at 1.52 eV; (−1/−2) at 3.62 eV; (−2/−3) at 3.84 eV; (−3/−5) at 4.30 eV.", "At a charge of −1, it has 6 O at 1.93 to 2.04 Å, where Ta had 6 O at 1.82 to 2.14 Å. At a charge of 0, with one unpaired electron and 83% of the atoms' spin on one O, it has 6 O at 1.91 to 2.05 Å, where Ta had 6 O at 1.82 to 2.14 Å. At a charge of −2, with one unpaired electron and 67% of the atoms' spin on one Pt, it has 6 O at 1.96 to 2.28 Å, where Ta had 6 O at 1.82 to 2.14 Å. At a charge of +1, with two unpaired electrons and 81% of the atoms' spin on two O, it has 6 O at 1.91 to 2.00 Å, where Ta had 6 O at 1.82 to 2.14 Å. At a charge of −3, it has 4 O at 1.97 to 2.05 Å, where Ta had 6 O at 1.82 to 2.14 Å (of which 2 O are now 2.51 to 2.61 Å away), and lies 0.3 Å off the site.", "The defect's own relaxation in DD-RSH-CAM gained 0.53 eV at +3, 0.83 eV at +2, 0.69 eV at +1, 0.20 eV at 0, 0.02 eV at −1, 0.04 eV at −2, 0.07 eV at −3, 0.10 eV at −4 and 0.20 eV at −5.", "At a charge of 0 the defect can capture an electron from the conduction-band bottom, which frees 3.42 eV. The atoms then move, by 3.7 amu^½ Å in mass-weighted distance, and give 1.49 eV to phonons, so the emission peaks at 1.93 eV. Of that relaxation, 0.36 eV is the correction for the cell's size, mostly for the ions' polarisation beyond it. The motion and its forces are only those within the cell. By the forces that set off that motion, the phonons' mean energy is 49 meV, and so the Huang–Rhys factor is 31. That makes the band 0.63 eV wide at half its height in the cold, and 0.74 eV at 300 K. The two states' parabolas cross 0.62 eV up, which is the classical barrier to capture without light. Any error in DD-RSH-CAM's gap passes into these energies. Stiff modes rule the phonons' mean energy, so the Huang–Rhys factor is a lower bound. This isn't the light of a transition within Pt's own d or f shells, which wasn't calculated. This hybrid's light, as it's calculated here, wasn't checked against measurement.", "Where Pt has a partly filled d or f shell, its levels are less sure, since its starting structures and spins come from semilocal functionals, and a hybrid too can misplace such a shell. At a charge of −5 the correction for the cell's size is 1.8 eV. It takes the charge as a point, and hasn't been tested here at so high a charge, so what rests on that state is less sure than usual.", "The charges +1 and −4 are stable by 0.11 eV at most, which is within this method's error, so they may not all be stable. In the study in r²SCAN, the last hole at a charge of +3 is bound hardly more deeply, if at all, than one that traps itself in the perfect crystal, which gains 0.50 eV with its self-interaction avoided. So it may belong or pass to the host, and that charge may not be stable.", "The search can miss holes that are trapped on separate anions, and the hybrid was given a further start for them only where its notes say so, on one choice of atoms. So a state with several holes may lie lower than any here, by some tenths of an eV or more, which would move or add levels on the valence band's side.", "No charge more positive than +3 was calculated, though it may reach one, so a level may be missing, and the formation energy too high."]}, "run_times": ["HSE06 single point, with a search for lower states, in our DFT code, 2 runs (70 atoms): 444 to 458 s each on 8 vCPUs (AMD EPYC, Intel Xeon).", "HSE06 relaxation, with a search for lower states, in our DFT code (70 atoms): 16 s on one H200.", "HSE06 band edges of the host in our DFT code (14 atoms): 24 s on 16 vCPUs (AMD EPYC).", "HSE06 relaxation of the host's own cell in our DFT code (14 atoms): 191 s on 8 vCPUs (Intel Xeon).", "HSE06 band edges of the host in our DFT code (14 atoms): 157 s on 8 vCPUs (Intel Xeon).", "HSE06 relaxation, with a search for lower states, in our DFT code, 14 runs (70 atoms): 711 to 13,236 s each on 8 vCPUs (AMD EPYC, Intel Xeon).", "DD-RSH-CAM single point, with a search for lower states, in our DFT code, 2 runs (70 atoms): 241 to 620 s each on 8 vCPUs (AMD EPYC).", "DD-RSH-CAM relaxation, with a search for lower states, in our DFT code, 15 runs (70 atoms): 625 to 16,704 s each on 8 vCPUs (AMD EPYC, Intel Xeon).", "DD-RSH-CAM band edges of the host in our DFT code (14 atoms): 86 s on 16 vCPUs (AMD EPYC).", "DD-RSH-CAM relaxation of the host's own cell in our DFT code (14 atoms): 487 s on 8 vCPUs (Intel Xeon).", "DD-RSH-CAM band edges of the host in our DFT code (14 atoms): 159 s on 8 vCPUs (AMD EPYC).", "HSE06 single point of a reference in our DFT code, 2 runs (1 atoms): 17 to 27 s each on 8 vCPUs (AMD EPYC).", "r²SCAN single point, with a search for lower states, in our DFT code, 9 runs (70 atoms): 88 to 336 s each on 8 vCPUs (AMD EPYC, Intel Xeon).", "r²SCAN single point of a reference in our DFT code, 2 runs (1 atoms): 3 to 4 s each on 8 vCPUs (AMD EPYC).", "G₀W₀ of the host in our DFT code (14 atoms): 31 s on 16 vCPUs (Intel Xeon).", "G₀W₀ of a doped supercell in our DFT code, 3 runs (70 atoms): 65 to 252 s each on 16 vCPUs (AMD EPYC, Intel Xeon)."]}